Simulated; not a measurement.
{"formula": "Ba2CrF6", "space_group": "Cmce", "property": "orbital make-up of the electronic states", "method": {"name": "r²SCAN+U (U = 1 eV on Cr), with Löwdin's projections of the states", "program": "our DFT code", "known_error": "In our tests on eleven compounds of Cr to Ni, VASP's U, which acts on other orbitals than our DFT code's, gave the d states 1 to 9 points more of the valence edge, in one made the lowest empty state another band's, and moved the d states' centre up by up to 0.4 eV and the anion's p down by up to 0.6 in the five where those were compared, while another choice of orbitals often changes a share by 10 to 60% of itself."}, "notes": ["Our DFT code projects the states on free atoms' orbitals, made orthogonal by Löwdin's method, and our own script averages over energy, so counts and shares are approximate.", "A shell's centre is the mean energy of the middle 80% of its filled states, over all its element's atoms, and its marks are the means around their 10% and 90% points. Its count includes its share of the bonds, so a formally empty shell has one too.", "What a shell has below the lowest energy that is counted, as in the 2s bands of N, O and F, is left out, so its count can be short.", "Energies are from the valence-band top, and states are counted down to −12 eV, or −17 for Ba 5p. A shell may have gaps between its marks, so its centre is a mean and needn't be a level. Weight in a distant band can pull a mark far out, and the centre too.", "The U lowers the filled states of the shell that it acts on and raises the empty ones, so these figures depend on its size.", "The shares of the highest filled and the lowest empty state are means over any states that are degenerate with them. Those within 0.3 eV can differ, since a flatter band nearby can outweigh that state.", "The rest of the states lies in shells that aren't named, such as most elements' outer s, or in no orbital, as between the atoms. Most metals' empty p shells aren't projected on, so their neighbours' counts and shares take in part of that weight.", "The empty d shell of Ba is projected on for the shares, and not for the counts.", "The d shell of Ba is wide enough to take in part of the neighbours' states, so its weight in the filled states can be too high.", "These states are calculated without spin–orbit coupling, which would split Ba 5p.", "The remaining notes are on the crystal's structure and ground state.", "In our tests on five chlorides and bromides, the gap in r²SCAN with a U was up to 1.5 eV too narrow. We have tested no fluoride, whose gap may be several eV too narrow.", "r²SCAN+U can choose the wrong magnetic order, or give one to a crystal that really has none."], "caution": "The crystal's structure or ground state is in some doubt; see the notes after the results.", "structure": {"cell": {"a": 15.962, "b": 5.915, "c": 5.991}, "sites": [["Ba", "8d", 0.3468, 0, 0], ["Cr", "4a", 0, 0, 0], ["F", "8d", 0.1224, 0, 0], ["F", "8e", 0.25, 0.2481, 0.25], ["F", "8f", 0, 0.199, 0.6483]], "relaxed_in": "r²SCAN+U (U = 1 eV on Cr)", "starting_structure": "a calculated one from the Alexandria database"}, "values": {"filled_shells": {"Ba 5p": {"electrons_per_atom": 5.9, "centre_eV": -12.93, "lower_mark_eV": -13.1, "upper_mark_eV": -11.8}, "Cr 3d": {"electrons_per_atom": 4.3, "centre_eV": -1.83, "lower_mark_eV": -6.5, "upper_mark_eV": -0.2}, "F 2p": {"electrons_per_atom": 5.7, "centre_eV": -5.68, "lower_mark_eV": -6.8, "upper_mark_eV": -4.8}}, "shares_within_0.3_eV_of_the_valence_band_top_percent": {"Cr 3d": 80, "F 2p": 11, "Ba 5d": 1, "the rest": 8}, "shares_within_0.3_eV_of_the_conduction_band_bottom_percent": {"Cr 3d": 77, "F 2p": 14, "Ba 5d": 2, "the rest": 7}, "shares_of_the_highest_filled_state_percent": {"Cr 3d": 75, "F 2p": 13, "Ba 5d": 1, "the rest": 11}, "shares_of_the_lowest_empty_state_percent": {"Cr 3d": 74, "F 2p": 12, "Ba 5d": 3, "the rest": 10}, "other_spins_edge_below_the_valence_band_top_eV": 4.56, "other_spins_edge_above_the_conduction_band_bottom_eV": 0.5, "top_and_bottom_have_opposite_spins": false}, "ground_state": {"method": "r²SCAN+U", "program": "our DFT code", "energy_above_hull_meV_per_atom": 34, "magnetic_order": "ferromagnetic", "kind_of_order_is_decided_in_this_method": false}, "notes_on_the_results": {"notes": ["The highest energy at which Ba 5p holds most of the states is −12.60 eV, and the next band begins 5.00 eV above that.", "The remaining notes are on the crystal's structure and ground state.", "The lowest calculated mixture of competing phases rests on the fitted energy of Cr, with which that metal's compounds are usually off by 0.1 eV for each of its atoms, and seldom by over 0.3. Alloys and other metal-rich compounds of Cr are left out in r²SCAN+U, and one of them might lower the mixture.", "The magnetic order is undecided, since the lowest states are too close to rank with confidence.", "The electrons with a U may settle in several states, and this is the lowest that a search found in this cell."]}, "run_times": {"this_property": ["Our DFT code, r²SCAN+U single point with density of states, 2 runs (18 atoms, 5×5×5 k-mesh, 10×10×10 k-mesh for the density of states, spin-polarised): 77 to 82 s each on 16 vCPUs (AMD EPYC).", "Of these, the runs added for the analysis of the shells (methods run: r²SCAN+U) used 22 vCPU-minutes.", "Of these, the runs added for the analysis of the band edges (methods run: r²SCAN+U) used 21 vCPU-minutes.", "A calculation may also rest on runs that weren't added for it."]}}